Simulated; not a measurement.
{"material": "amorphous Si₆₇B₁₉Al₈Ca₆ oxide", "nominal_atomic_percent": {"Al": 2.85, "B": 6.77, "Ca": 2.14, "O": 64.35, "Si": 23.89}, "how_its_cells_were_made": "The learned potential PET-MAD-S 1.6 cooled 6 melts of about 100 atoms (starting temperature 4000 to 4400 K) at 110 to 120 K/ps, with its pressure corrected to DFT's, to 45% of their starting temperature, and then to 300 K in a few ps. VASP, in r²SCAN+rVV10 without spin, then relaxed each glass's atoms and volume at 0 K. Springs kept the hot anions from pairing. So fast a quench leaves more disorder than a real glass has, and the composition may really crystallise or unmix.", "cell": "Number 4 of 6. One cell's values scatter about the glass's.", "atoms_in_the_cell": {"Al": 3, "B": 7, "Ca": 2, "O": 65, "Si": 24}, "structure": {"method": "A learned potential's quench, last relaxed in r²SCAN+rVV10 by our DFT code.", "cubic_cell_side_angstrom": 11.042, "positions_angstrom": {"Al": [[5.75, 1.92, 9.26], [1.12, 1.51, 10.36], [5.53, 9.8, 9.3]], "B": [[4.74, 2.91, 7.05], [1.56, 8.32, 6.35], [0.2, 2.34, 7.66], [7.7, 5.61, 8.52], [5.23, 8.91, 0.41], [7.4, 8.02, 4.55], [7.94, 0.26, 9.2]], "Ca": [[9.18, 3.14, 9.56], [9.49, 6.92, 6.86]], "O": [[4.52, 6.37, 2.76], [5.61, 2.72, 4.05], [0.7, 6.47, 1.67], [1.33, 2.3, 6.91], [4.84, 8.63, 4.28], [3.79, 6.71, 0.28], [9.94, 2.41, 7.13], [2.01, 8.22, 10.09], [1.01, 9.28, 5.56], [8.37, 7.67, 0.51], [5.08, 8.69, 8.06], [9.16, 8.2, 9.0], [4.63, 9.91, 10.8], [6.21, 5.93, 0.95], [2.81, 10.11, 3.74], [5.28, 1.84, 6.36], [10.78, 6.36, 4.25], [6.3, 4.93, 5.21], [10.35, 6.39, 10.47], [7.37, 7.29, 5.75], [7.41, 4.12, 2.89], [3.66, 3.56, 6.49], [10.67, 1.63, 0.24], [6.79, 1.71, 2.03], [6.84, 10.69, 6.51], [0.85, 2.51, 2.41], [10.83, 4.17, 0.68], [2.77, 8.42, 6.89], [9.19, 9.39, 6.8], [2.42, 2.43, 11.04], [1.42, 4.6, 5.67], [4.7, 6.74, 6.31], [10.63, 2.52, 4.67], [1.7, 5.57, 10.41], [5.11, 0.34, 8.41], [5.23, 8.72, 1.75], [4.09, 4.22, 1.11], [2.23, 2.3, 4.55], [7.49, 1.55, 9.14], [6.02, 8.1, 10.59], [5.29, 0.12, 3.59], [4.06, 1.83, 2.07], [7.97, 9.27, 4.56], [5.24, 3.24, 8.24], [0.55, 0.25, 3.86], [3.48, 6.6, 8.67], [9.3, 2.55, 2.27], [9.29, 0.02, 8.88], [7.9, 3.46, 0.25], [7.56, 5.96, 9.82], [6.61, 5.86, 7.72], [6.9, 7.46, 3.43], [9.01, 0.58, 5.4], [10.69, 9.0, 10.91], [8.06, 3.03, 5.27], [8.87, 5.14, 8.04], [0.61, 8.75, 3.05], [0.29, 9.42, 8.42], [0.31, 2.34, 8.99], [5.04, 2.15, 10.76], [4.26, 10.55, 5.93], [1.51, 10.87, 10.22], [0.86, 7.07, 6.47], [2.06, 6.75, 4.05], [7.21, 10.22, 9.49]], "Si": [[7.8, 2.99, 1.74], [1.26, 9.87, 4.05], [6.2, 6.16, 6.22], [0.82, 1.85, 3.87], [0.73, 7.14, 3.11], [4.05, 7.62, 7.52], [9.63, 7.83, 10.56], [4.63, 5.71, 1.26], [5.37, 0.3, 6.79], [8.22, 10.29, 5.8], [0.4, 5.6, 0.32], [7.03, 6.89, 11.0], [2.75, 6.77, 10.1], [6.86, 3.69, 4.35], [5.34, 7.75, 3.02], [2.22, 3.19, 5.91], [5.42, 1.59, 2.89], [0.95, 9.43, 9.96], [3.86, 2.64, 0.66], [9.37, 2.15, 5.6], [9.72, 9.61, 8.33], [4.3, 10.15, 4.36], [1.1, 6.07, 5.18], [10.64, 2.7, 1.41]]}}, "density": {"method": "The volume that VASP's r²SCAN+rVV10 gave after the learned potential's quench.", "known_error": "It was 4% from the measured density (root mean square) in 45 oxide glasses and dense films.", "g_per_cm3": 2.41}, "thermal_conductivity": {"method": "Calculated by the harmonic theory of Allen and Feldman, in r²SCAN+rVV10 without spin, by our plane-wave PAW DFT code. That relaxed the cell's atoms again at its volume, to 0.003 eV/Å, and found its force constants by perturbation theory, at 500 eV and Γ. They were interpolated to 4×4×4 wavevectors, with the long-ranged forces of the Born charges. A mode's diffusivity sums its couplings to the others by the heat flux, and we gave that sum's delta function a Gaussian's standard deviation of 1.5 meV, which is four spacings of the lower half of the modes. The modes have Bose–Einstein statistics, and the structure is frozen at every temperature. Anharmonicity, the long free paths of sound waves, any electrons' heat and a film's interfaces are left out.", "known_error": "It usually reads low, and it failed its check on films. For about 55 bulk oxide glasses at room temperature, it gave a median 0.8 of the measured value, and 0.65 to 1.1 for eight in ten. About a quarter of those were measured as diffusivities, which we multiplied by our own heat capacities. For 19 oxide and nitride films the median was 0.8 too, but that range was 0.5 to 1.6, and it predicted the changes between one laboratory's films no better than assuming none. In–Zn and In–Ga–Zn oxides read 0.45 to 0.75, and no oxide of Hf or Zr could be checked. Other temperatures are nearly unchecked, and the cold values can be much lower still, as Si₃N₄'s was at 100 K.", "at_300_k_w_per_m_k": 0.925, "along_x_y_and_z_at_300_k_w_per_m_k": [0.798, 1.02, 0.956], "by_temperature_w_per_m_k": {"100 K": 0.47, "150 K": 0.646, "200 K": 0.768, "250 K": 0.857, "300 K": 0.925, "400 K": 1.02, "500 K": 1.08, "600 K": 1.12}}, "dielectric_response": {"method": "Perturbation theory in r²SCAN+rVV10 by our DFT code, on a shifted 2×2×2 mesh, with the ions' part from the harmonic modes at Γ. One soft mode can dominate that part in a cell.", "known_error": "These weren't themselves checked against measurements. In 356 oxide cells both constants were a median 2% above those of a method in VASP, whose static constant erred by about 25% against measured oxides. That one was 1.6 to 1.8 times too high for five of nine films with much La or Zr, and only 0.4 to 0.6 of the four highest measured constants, those of Nb₂O₅, SrTa₂O₆, LaLuO₃ and a bismuth borate.", "electronic_dielectric_constant": 2.31, "static_dielectric_constant": 4.95, "mean_born_charges_e": {"Al": 2.71, "B": 2.16, "Ca": 2.36, "O": -1.62, "Si": 3.22}}, "run_times": ["r²SCAN+rVV10 relaxation, perturbation theory with a field and Allen–Feldman sums in our DFT code (101 atoms): 422 s on 16 vCPUs (AMD EPYC)."]}